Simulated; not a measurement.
{"formula": "GeSe2", "space_group": "Fdd2", "property": "Raman spectrum", "method": {"name": "harmonic modes at Γ, from force constants by displacements in r²SCAN+rVV10, and Born charges and Raman tensors by perturbation theory in r²SCAN, with Placzek's formula for a powder's areas at 532 nm and 300 K, off resonance", "program": "The DFT code, with our own scripts for the modes, their symmetries and their areas", "known_error": "In our tests on 40 insulators, half of 110 measured Raman lines were met within 1.4%, and nine in ten within 7%; the line of largest area was the one that is measured strongest in 8 of 10 crystals (whose spectra we took from memory), and no efficiency was set against a measured one."}, "notes": ["Strongest means of largest area. Widths aren't calculated, and a narrow line may stand taller.", "Only a few kinds of bond are examined in naming a mode's motion, so it may also stretch others.", "The remaining notes are on the crystal's structure and ground state.", "The gap in r²SCAN+rVV10 is typically 20 to 30% too narrow, by our tests."], "caution": "Some of these results are doubtful; see the notes after them.", "values": {"lines_allowed_by_symmetry": 51, "strongest_line_cm-1": 198, "strongest_line_percent_of_area": 47, "strongest_line_efficiency_1e-9_per_cm_per_sr": 5700, "total_efficiency_1e-9_per_cm_per_sr": 12000, "lines": [{"frequency_cm-1": 24, "symmetry": "B1", "area_percent_of_strongest": null, "kinetic_energy_and_motion": "Se 85%, Ge 15%"}, {"frequency_cm-1": 29, "symmetry": "B2", "area_percent_of_strongest": null, "kinetic_energy_and_motion": "Se 95%"}, {"frequency_cm-1": 29, "symmetry": "A2", "area_percent_of_strongest": null, "kinetic_energy_and_motion": "Se 88%"}, {"frequency_cm-1": 33, "symmetry": "A1", "area_percent_of_strongest": null, "kinetic_energy_and_motion": "Se 77%, Ge 23%"}, {"frequency_cm-1": 47, "symmetry": "B2", "area_percent_of_strongest": null, "kinetic_energy_and_motion": "Se 82%, Ge 18%"}, {"frequency_cm-1": 58, "symmetry": "B1", "area_percent_of_strongest": "<1", "kinetic_energy_and_motion": "Se 81%, Ge 19%"}, {"frequency_cm-1": 59, "symmetry": "A2", "area_percent_of_strongest": "<1", "kinetic_energy_and_motion": "Se 96%"}, {"frequency_cm-1": 61, "symmetry": "A1", "area_percent_of_strongest": 2, "kinetic_energy_and_motion": "Se 83%, Ge 17%"}, {"frequency_cm-1": 65, "symmetry": "B1", "area_percent_of_strongest": "<1", "kinetic_energy_and_motion": "Se 86%"}, {"frequency_cm-1": 66, "symmetry": "A1", "area_percent_of_strongest": 10, "kinetic_energy_and_motion": "Se 86%"}, {"frequency_cm-1": 69, "symmetry": "B2", "area_percent_of_strongest": 3, "kinetic_energy_and_motion": "Se 64%, Ge 36%"}, {"frequency_cm-1": 70, "symmetry": "A2", "area_percent_of_strongest": "<1", "kinetic_energy_and_motion": "Se 78%, Ge 22%"}, {"frequency_cm-1": 78, "symmetry": "B1", "area_percent_of_strongest": 11, "kinetic_energy_and_motion": "Se 68%, Ge 32%"}, {"frequency_cm-1": 82, "symmetry": "B2", "area_percent_of_strongest": "<1", "kinetic_energy_and_motion": "Se 83%, Ge 17%"}, {"frequency_cm-1": 83, "symmetry": "A2", "area_percent_of_strongest": "<1", "kinetic_energy_and_motion": "Se 66%, Ge 34%"}, {"frequency_cm-1": 85, "symmetry": "A1", "area_percent_of_strongest": 6, "kinetic_energy_and_motion": "Se 85%"}, {"frequency_cm-1": 88, "symmetry": "B1", "area_percent_of_strongest": 6, "kinetic_energy_and_motion": "Se 79%, Ge 21%"}, {"frequency_cm-1": 89, "symmetry": "A1", "area_percent_of_strongest": 15, "kinetic_energy_and_motion": "Se 67%, Ge 33%"}, {"frequency_cm-1": 92, "symmetry": "A2", "area_percent_of_strongest": "<1", "kinetic_energy_and_motion": "Se 62%, Ge 38%"}, {"frequency_cm-1": 96, "symmetry": "B2", "area_percent_of_strongest": 2, "kinetic_energy_and_motion": "Se 73%, Ge 27%"}, {"frequency_cm-1": 111, "symmetry": "B1", "area_percent_of_strongest": "<1", "kinetic_energy_and_motion": "Se 70%, Ge 30%"}, {"frequency_cm-1": 113, "symmetry": "A2", "area_percent_of_strongest": "<1", "kinetic_energy_and_motion": "Se 80%, Ge 20%"}, {"frequency_cm-1": 122, "symmetry": "A1", "area_percent_of_strongest": 10, "kinetic_energy_and_motion": "Se 63%, Ge 37%"}, {"frequency_cm-1": 123, "symmetry": "B1", "area_percent_of_strongest": "<1", "kinetic_energy_and_motion": "Se 62%, Ge 38%"}, {"frequency_cm-1": 123, "symmetry": "B2", "area_percent_of_strongest": "<1", "kinetic_energy_and_motion": "Se 70%, Ge 30%"}, {"frequency_cm-1": 136, "symmetry": "A2", "area_percent_of_strongest": 3, "kinetic_energy_and_motion": "Se 74%, Ge 26%"}, {"frequency_cm-1": 161, "symmetry": "B2", "area_percent_of_strongest": 2, "kinetic_energy_and_motion": "Se 69%, Ge 31%"}, {"frequency_cm-1": 198, "symmetry": "A1", "area_percent_of_strongest": 100, "kinetic_energy_and_motion": "Se 99%"}, {"frequency_cm-1": 199, "symmetry": "A2", "area_percent_of_strongest": "<1", "kinetic_energy_and_motion": "Se 99%"}, {"frequency_cm-1": 205, "symmetry": "B1", "area_percent_of_strongest": 5, "kinetic_energy_and_motion": "Se 98%"}, {"frequency_cm-1": 208, "symmetry": "B2", "area_percent_of_strongest": 4, "kinetic_energy_and_motion": "Se 96%"}, {"frequency_cm-1": 209, "symmetry": "A1", "area_percent_of_strongest": 14, "kinetic_energy_and_motion": "Se 100%"}, {"frequency_cm-1": 215, "symmetry": "A2", "area_percent_of_strongest": 1, "kinetic_energy_and_motion": "Se 98%"}, {"frequency_cm-1": 250, "symmetry": "B2", "area_percent_of_strongest": "<1", "kinetic_energy_and_motion": "Se 50%, Ge 50%; stretches Ge–Se"}, {"frequency_cm-1": 252, "symmetry": "A1", "area_percent_of_strongest": 1, "kinetic_energy_and_motion": "Ge 54%, Se 46%; stretches Ge–Se"}, {"frequency_cm-1": 254, "symmetry": "B1", "area_percent_of_strongest": 1, "kinetic_energy_and_motion": "Ge 52%, Se 48%; stretches Ge–Se"}, {"frequency_cm-1": 257, "symmetry": "A1", "area_percent_of_strongest": 3, "kinetic_energy_and_motion": "Ge 51%, Se 49%; stretches Ge–Se"}, {"frequency_cm-1": 261, "symmetry": "B1", "area_percent_of_strongest": "<1", "kinetic_energy_and_motion": "Ge 53%, Se 47%; stretches Ge–Se"}, {"frequency_cm-1": 262, "symmetry": "A2", "area_percent_of_strongest": "<1", "kinetic_energy_and_motion": "Se 50%, Ge 50%; stretches Ge–Se"}, {"frequency_cm-1": 270, "symmetry": "B2", "area_percent_of_strongest": "<1", "kinetic_energy_and_motion": "Ge 57%, Se 43%; stretches Ge–Se"}, {"frequency_cm-1": 276, "symmetry": "A2", "area_percent_of_strongest": "<1", "kinetic_energy_and_motion": "Ge 68%, Se 32%; stretches Ge–Se"}, {"frequency_cm-1": 276, "symmetry": "B2", "area_percent_of_strongest": "<1", "kinetic_energy_and_motion": "Ge 68%, Se 32%; stretches Ge–Se"}, {"frequency_cm-1": 278, "symmetry": "B1", "area_percent_of_strongest": "<1", "kinetic_energy_and_motion": "Ge 58%, Se 42%; stretches Ge–Se"}, {"frequency_cm-1": 281, "symmetry": "B2", "area_percent_of_strongest": "<1", "kinetic_energy_and_motion": "Ge 61%, Se 39%; stretches Ge–Se"}, {"frequency_cm-1": 290, "symmetry": "A2", "area_percent_of_strongest": "<1", "kinetic_energy_and_motion": "Ge 61%, Se 39%; stretches Ge–Se"}, {"frequency_cm-1": 291, "symmetry": "A1", "area_percent_of_strongest": 5, "kinetic_energy_and_motion": "Ge 59%, Se 41%; stretches Ge–Se"}, {"frequency_cm-1": 297, "symmetry": "B1", "area_percent_of_strongest": 1, "kinetic_energy_and_motion": "Ge 68%, Se 32%; stretches Ge–Se"}, {"frequency_cm-1": 305, "symmetry": "A2", "area_percent_of_strongest": "<1", "kinetic_energy_and_motion": "Ge 63%, Se 37%; stretches Ge–Se"}, {"frequency_cm-1": 309, "symmetry": "B2", "area_percent_of_strongest": "<1", "kinetic_energy_and_motion": "Ge 65%, Se 35%; stretches Ge–Se"}, {"frequency_cm-1": 323, "symmetry": "B1", "area_percent_of_strongest": "<1", "kinetic_energy_and_motion": "Ge 66%, Se 34%; stretches Ge–Se"}, {"frequency_cm-1": 323, "symmetry": "A1", "area_percent_of_strongest": 1, "kinetic_energy_and_motion": "Ge 65%, Se 35%; stretches Ge–Se"}], "optical_modes_by_where_symmetry_allows_them": {"Raman": "13A2", "Raman and infrared": "12A1 + 13B1 + 13B2"}, "mean_electronic_permittivity": 6.11}, "structure": {"cell": {"a": 12.382, "b": 23.671, "c": 7.163}, "sites": [["Ge", "8a", 0, 0, 0], ["Ge", "16b", 0.1235, 0.1383, -0.0163], ["Se", "16b", 0.0484, 0.0746, 0.2051], ["Se", "16b", 0.0579, 0.1288, 0.6748], ["Se", "16b", 0.0866, 0.2306, 0.0891]], "relaxed_in": "r²SCAN+rVV10", "starting_structure": "a calculated one from the Materials Project"}, "ground_state": {"method": "r²SCAN+rVV10", "program": "dft", "energy_above_hull_meV_per_atom": 11, "magnetic_order": "none"}, "notes_on_the_results": {"notes": ["Its lines under 50 cm⁻¹ aren't counted among the strongest, in the shares or in the efficiencies. They lie close to the laser's own line, and their areas go nearly as the inverse square of an unsure frequency. As calculated, and in percent of the strongest line above 50 cm⁻¹, those areas are 8 at 24, 4 at 29, under 1 at 29, 14 at 33 and under 1 at 47 cm⁻¹.", "In the vibration at 198 cm⁻¹, with the largest move of an atom taken as 0.1 Å, the first-order changes of length include +0.02 to +0.10 Å for Ge–Se (2.36 to 2.38 Å long).", "With a least direct gap of only 1.93 eV in r²SCAN+rVV10, the Raman strengths are rough, and in our test a gap of 1.2 eV gave ZnO the wrong strongest line. They grow fast as a gap narrows, so any error in the gap shows in them, and a laser of 2.33 eV that is near the real gap, or above it, gives other strengths, by resonance.", "Polar modes are given at their transverse frequencies, with only the Raman area that is scattered within about 15 cm⁻¹ of those. Their longitudinal and oblique waves scatter at other frequencies, up to 328 cm⁻¹, and are left out of the lines, the total and the shares.", "In its harmonic spectrum, by frozen waves, a mode at Γ or on the zone's boundary is too soft, beside the calculation's noise, to be sure of its frequency or that it's real.", "The remaining notes are on the crystal's structure and ground state.", "The crystal lies 11 meV per atom above another structure of this formula, one from the Materials Project in space group I-42d."]}, "run_times": {"this_property": ["r²SCAN+rVV10 finite-difference Γ-point phonons with their ground state (18 atoms, 32 k-points): 20 min on 4 vCPUs (Intel Xeon 6975P-C).", "r²SCAN DFPT permittivity and Born charges with their ground state (18 atoms, 32 k-points, further k-points of its own for the field's response): 3.3 min on 4 vCPUs (AMD EPYC 9R45).", "r²SCAN DFPT Raman tensors and χ⁽²⁾ with their ground state (18 atoms, 21 k-points, 81-point k-mesh for the density and further k-points of its own for the field's response): 9.7 min on 16 vCPUs (AMD EPYC).", "Together these used 4.2 vCPU-hours."]}}